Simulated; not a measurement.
{"formula": "Zr3CTe", "space_group": "Cmcm", "property": "Bader charges", "method": {"name": "r²SCAN, with Bader's analysis of the density", "program": "our DFT code", "known_error": "In our tests on over 100 crystals, our DFT code's and VASP's mean charges of an element differed by 0.01 e in the median, and by about 0.3 e at most, in perchlorates, where our DFT code's match a calculation with all the electrons."}, "notes": ["Sites are numbered by element in the order of the structure's list, and are given only where an element's atoms differ by 0.05 e or more.", "A Bader charge is not an oxidation state: in a salt it's usually smaller, and in an alloy it also counts how the atoms share the space.", "Our own script averages the atoms' charges, and gives any maximum of the density on a bond between two like atoms of a non-metal or metalloid to those atoms.", "Electrons between the atoms, as in an electride, count as an atom's unless the density has a maximum there.", "The values leave out spin–orbit coupling."], "values": {"mean_charges_e": {"Zr": 1.28, "C": -2.25, "Te": -1.6}, "charges_of_unlike_sites_e": {"Zr1": 1.35, "Zr2": 1.25}, "mean_basin_volumes_Å3": {"Zr": 16.2, "C": 15.4, "Te": 30.4}}, "structure": {"cell": {"a": 3.551, "b": 11.913, "c": 8.917}, "sites": [["Zr", "4c", 0, 0.0478, 0.25], ["Zr", "8f", 0, 0.377, 0.0503], ["C", "4a", 0, 0, 0], ["Te", "4c", 0, 0.7432, 0.25]], "relaxed_in": "r²SCAN", "starting_structure": "a calculated one from the Alexandria database"}, "ground_state": {"method": "r²SCAN", "program": "our DFT code", "energy_above_hull_meV_per_atom": 0, "magnetic_order": "none"}, "run_times": {"this_property": ["Our DFT code, r²SCAN single point with Bader charges (10 atoms, 450 k-points): 30 s on 4 vCPUs (AMD EPYC)."]}}